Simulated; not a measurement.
{"formula": "C4H14Cl2N2O6Zn", "space_group": "C2/c", "property": "refractive index and optical absorption", "method": {"name": "r²SCAN+rVV10 by independent particles, moved to HSE06's gap, without excitons, local fields, phonons or spin–orbit coupling", "program": "dft", "known_error": "In our tests on three crystals of molecules or rare-gas atoms the refractive index was 6 to 9% too high, partly because their relaxed cells are denser than the measured ones."}, "notes": ["Local fields, which are strong in a molecule or a molecular ion, would lower the index most along its bonds, and can halve the birefringence, though they hardly changed a carbonate's.", "The onsets rest on HSE06's gap, which is too narrow in such crystals, and leave out excitons, which lower a real edge and so take back much of that error, or reverse it. In our two tests, that gap lay 0.3 and 0.4 eV above the measured edge of absorption.", "Coordinates of k are in the reciprocal axes of the conventional cell.", "The remaining notes are on the crystal's structure and ground state.", "In a crystal of molecules, the gap in r²SCAN+rVV10 was typically 35 to 45% narrower than by G₀W₀ in our tests."], "values": {"refractive_index_at_long_wavelengths": 1.62, "electronic_permittivity": 2.61, "refractive_index_at_589_nm": 1.63, "refractive_index_at_589_nm_by_polarisation": {"at 9° from c": 1.57, "along b": 1.62, "nearly perpendicular to the bc plane": 1.7}, "birefringence_at_long_wavelengths": 0.12, "birefringence_at_589_nm": 0.127, "abbe_number": 57, "onset_of_direct_absorption_at_1_per_μm_eV": 6.26, "onset_above_band_gap_eV": 0.1, "onset_of_direct_absorption_at_10_per_μm_eV": 7.08, "direct_absorption_at_589_nm_per_μm": 0, "efficiency_of_an_ideal_solar_cell_0.5_μm_thick_by_direct_absorption_percent": 0.0}, "structure": {"cell": {"a": 14.216, "b": 6.828, "c": 12.577, "beta": 118.3}, "sites": [["N", "8f", 0.157, 0.232, 0.131], ["H", "8f", 0.0042, 0.1881, -0.0152], ["H", "8f", 0.0216, 0.0987, 0.1255], ["H", "8f", 0.1772, 0.3307, 0.0838], ["H", "8f", 0.1878, 0.0963, 0.1254], ["H", "8f", 0.1943, 0.2759, 0.2214], ["H", "8f", 0.1909, 0.2387, 0.567], ["H", "8f", 0.2061, 0.3848, 0.3952], ["Zn", "4e", 0, 0.7182, 0.25], ["C", "8f", 0.0091, 0.4014, 0.3983], ["C", "8f", 0.0403, 0.2188, 0.0811], ["O", "8f", 0.0549, 0.4749, 0.6761], ["O", "8f", 0.1086, 0.4158, 0.4539], ["O", "8f", 0.2385, 0.1441, 0.6275], ["Cl", "8f", 0.1362, 0.0849, 0.8632]], "relaxed_in": "r²SCAN+rVV10", "starting_structure": "a measured one from the Crystallography Open Database"}, "ground_state": {"method": "r²SCAN+rVV10", "program": "dft", "energy_above_hull_meV_per_atom": 77, "magnetic_order": "none"}, "notes_on_the_results": {"notes": ["Every transition is moved up by 1.09 eV, which makes the least direct gap 6.21 eV, as in HSE06. The band gap in HSE06 is 6.16 eV, and without phonons nothing is absorbed between the two.", "The transition across r²SCAN+rVV10's least direct gap, at a point near k = (0.17, 0.5, −0.06), is weak: its Kane energy 2|p|²/m is 0.04 eV, as a mean over polarisations. The first transition at that point whose mean Kane energy is 1 eV or more lies 1.74 eV higher.", "Some polarisation reaches 1 per μm at 6.21 eV, and at 6.45 eV all of them do, a spread of 0.24 eV. The first polarisation lies at 54° from a and the last along b, 90° apart.", "Up to 13 eV, the mean ε₂, smoothed by 0.1 eV, has peaks of 2.5 at 8.0 eV and 2.6 at 10.6 eV.", "The remaining notes are on the crystal's structure and ground state.", "Its volume ends 6% smaller than in the measured structure from which it began. The calculation leaves out thermal and zero-point expansion."]}, "run_times": {"this_property": ["HSE06 single point with band energies (58 atoms, 12 k-points, bands at 5 k-points): 17 s on 16 vCPUs (AMD EPYC).", "r²SCAN+rVV10 single point with independent-particle optics (58 atoms, 30 k-points, 237 bands, k·p interpolation between the k-points): 38 s on 16 vCPUs (Intel Xeon).", "r²SCAN+rVV10 single point with independent-particle optics (58 atoms, 30 k-points, 1 k-point for the optics, 92 empty bands): 36 s on 16 vCPUs (Intel Xeon).", "Together these used 24 vCPU-minutes."]}}